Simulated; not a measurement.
{"formula": "AlTaO4", "space_group": "I4_1md", "property": "orbital make-up of the electronic states", "method": {"name": "r²SCAN, with Löwdin's projections of the states", "program": "our DFT code", "known_error": "In our tests on 61 crystals, our DFT code and VASP agreed within 0.05 eV on a centre and 1 point on a share nine times in ten, but another choice of orbitals often changes a share by 10 to 60% of itself, and typically moves a centre by 0.1 eV, or by 0.3 for an early metal's d and 0.7 for a metal's p."}, "notes": ["Our DFT code projects the states on free atoms' orbitals, made orthogonal by Löwdin's method, and our own script averages over energy, so counts and shares are approximate.", "A shell's centre is the mean energy of the middle 80% of its filled states, over all its element's atoms, and its marks are the means around their 10% and 90% points. Its count includes its share of the bonds, so a formally empty shell has one too.", "What a shell has below the lowest energy that is counted, as in the 2s bands of N, O and F, is left out, so its count can be short.", "Energies are from the valence-band top, and states are counted down to −12 eV. A shell may have gaps between its marks, so its centre is a mean and needn't be a level. Weight in a distant band can pull a mark far out, and the centre too.", "The shares of the highest filled and the lowest empty state are means over any states that are degenerate with them. Those within 0.3 eV can differ, since a flatter band nearby can outweigh that state.", "The rest of the states lies in shells that aren't named, such as most elements' outer s, or in no orbital, as between the atoms. Most metals' empty p shells aren't projected on, so their neighbours' counts and shares take in part of that weight.", "These states are calculated without spin–orbit coupling, which would split Ta 5d.", "The remaining notes are on the crystal's structure and ground state.", "In a wide-gap oxide of Ti, V, Nb, Ta, Mo or W, the gap in r²SCAN is typically 0 to 15% below the measured edge of absorption, by our tests."], "values": {"filled_shells": {"Al 3p": {"electrons_per_atom": 0.6, "centre_eV": -4.44, "lower_mark_eV": -6.0, "upper_mark_eV": -2.4}, "Ta 5d": {"electrons_per_atom": 2.3, "centre_eV": -4.38, "lower_mark_eV": -6.3, "upper_mark_eV": -2.1}, "O 2p": {"electrons_per_atom": 5.0, "centre_eV": -3.0, "lower_mark_eV": -5.7, "upper_mark_eV": -1.0}}, "shares_within_0.3_eV_of_the_valence_band_top_percent": {"O 2p": 98, "Ta 5d": 1, "the rest": 1}, "shares_within_0.3_eV_of_the_conduction_band_bottom_percent": {"Ta 5d": 78, "O 2p": 10, "Al 3p": 1, "the rest": 12}, "shares_of_the_highest_filled_state_percent": {"O 2p": 99, "Ta 5d": 1}, "shares_of_the_lowest_empty_state_percent": {"Ta 5d": 80, "O 2p": 7, "the rest": 13}}, "structure": {"cell": {"a": 6.468, "c": 5.914}, "sites": [["Al", "4a", 0, 0, 0], ["Ta", "4a", 0, 0, 0.4895], ["O", "8b", 0, 0.1941, 0.7623], ["O", "8b", 0, 0.1997, 0.2486]], "relaxed_in": "r²SCAN", "starting_structure": "a calculated one from the Alexandria database"}, "ground_state": {"method": "r²SCAN", "program": "our DFT code", "energy_above_hull_meV_per_atom": 42, "magnetic_order": "none"}, "notes_on_the_results": {"notes": ["The remaining notes are on the crystal's structure and ground state.", "The crystal lies 42 meV per atom above another structure of this formula, a measured one (COD 9004254) in space group Pbcn."]}, "run_times": {"this_property": ["Our DFT code, r²SCAN single point with density of states (12 atoms, 6×6×6 k-mesh, 13×13×13 k-mesh for the density of states): 17 s on 16 vCPUs (AMD EPYC)."]}}